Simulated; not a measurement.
{"formula": "Sc2Rh5SiB2", "space_group": "P4/mbm", "property": "electron–phonon coupling and superconductivity", "method": {"name": "Harmonic phonons and their coupling to the electrons by linear response in r²SCAN, without spin–orbit coupling, and then the isotropic Eliashberg equations, with an assumed μ* of 0.13, the conventional value (arXiv:cond-mat/9604124), which we take at the phonons' root mean square energy", "program": "dft", "known_error": "In our tests on 39 superconductors it gave 0.3 to 5.5 times the measured transition temperature, and typically 1.3 times, on 20 its λ was typically 1.5 times the value inferred from experiment, and a few metals that hardly superconduct, or don't, got transitions of up to 12 K."}, "notes": ["The mesh of phonons stands for a supercell 11 Å wide. The electrons' smearing of 0.4 eV, with which the phonons were calculated, can hide a weak charge-density wave. For the sums over the Fermi surface, the phonons and their coupling were interpolated onto a much denser mesh.", "A transition temperature of zero means that none was found down to 0.1 K."], "values": {"electron_phonon_coupling_lambda": 0.27, "lambda_by_the_element_that_moves": {"Sc": 0.03, "Rh": 0.19, "Si": 0.01, "B": 0.03}, "three_lowest_branches_share_of_lambda_percent": 26, "most_strongly_coupled_share_of_the_zone_that_gives_half_of_lambda_percent": 28, "superconducting_temperature_K": 0.0, "superconducting_temperature_at_other_mu_star_K": {"0.10": 0, "0.16": 0}, "superconducting_temperature_anisotropic_K": 0.0, "sommerfeld_coefficient_with_phonon_enhancement_mJ_per_K2_per_mol_of_formula_units": 5.8, "states_of_both_spins_at_fermi_level_per_eV_per_atom": 0.19, "plasma_energy_eV": 3.2, "root_mean_square_fermi_speed_1e6_m_per_s": 0.52, "coupling_weighted_logarithmic_mean_phonon_energy_meV": 17, "coupling_weighted_root_mean_square_phonon_energy_meV": 25, "lambda_times_mean_square_phonon_energy_meV2": 170, "phonon_energy_below_which_half_of_lambda_lies_meV": 14, "highest_phonon_energy_meV": 80}, "structure": {"cell": {"a": 9.106, "c": 3.105}, "sites": [["Sc", "4g", 0.1745, 0.6745, 0], ["Rh", "2c", 0, 0.5, 0.5], ["Rh", "8j", 0.071, 0.2123, 0.5], ["Si", "2a", 0, 0, 0], ["B", "4g", 0.3759, 0.8759, 0]], "relaxed_in": "r²SCAN", "starting_structure": "a calculated one from the Materials Cloud three-dimensional crystals database, as copied in the data set Massive Atomic Diversity"}, "ground_state": {"method": "r²SCAN", "program": "dft", "energy_above_hull_meV_per_atom": 0, "magnetic_order": "none"}, "notes_on_the_results": {"notes": ["With an eighth of the points on the mesh for the Fermi surface, λ comes out 4% higher. The full mesh's density of states is within 3% of the converged one. The phonons' own mesh wasn't refined. At q = (0.5, 0, 0), q = (0.5, 0, 0.5), q = (0.5, 0.5, 0) and q = (0.5, 0.5, 0.5) in the reciprocal axes of the cell that is given, where a distortion would double the primitive cell, the phonons are merely interpolated, so an instability there could be missed."]}, "run_times": {"this_property": ["r²SCAN single point (20 atoms, 32 k-points): 10 s on 4 vCPUs (Intel Xeon).", "r²SCAN single point (20 atoms, 352 k-points): 7 s on 16 vCPUs (AMD EPYC).", "r²SCAN relaxation (20 atoms, 144 k-points, 3 steps): 9 s on 16 vCPUs (AMD EPYC).", "r²SCAN DFPT electron–phonon coupling with its ground state, Boltzmann resistivity and Eliashberg equations (20 atoms, 108 k-points, 4-point q-mesh, 2,048-point fine k- and q-mesh): 2.0 h on 60 vCPUs (Intel Xeon).", "Together these used 120 vCPU-hours."]}}